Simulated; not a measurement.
{"formula": "Nb2IrPd", "space_group": "P4/mmm", "property": "optical response and colour of a metal", "method": {"name": "r²SCAN", "program": "dft", "known_error": "In our tests on 21 metals, its reflectance near 633 nm missed the measured one by 4 percentage points in the median, but by 19 to 28 in copper, TiN and AuAl₂, and in an earlier test by 38 in VN."}, "notes": ["The spectrum is that of independent particles, without local fields or spin–orbit coupling. The free electrons' damping isn't calculated, but taken as 0.1 eV. The transitions between bands are smeared by 0.1 eV, and their lifetimes, which would smooth peaks and dips, are left out.", "A reflectance is a flat surface's at normal incidence, and the colour is that of its mirror reflection in daylight. They and ε are means over polarisations. The film is free-standing and has that mean ε, and the sunlight is AM1.5G. The sphere is far smaller than the wavelength, and a value for a range is a mean over photon energy.", "The lowest plasmon is taken as the first energy at which ε₁ rises through zero with an ε₂ under 2, or under 5 if that zero is sharp. The strongest peak of energy loss can lie far higher. Over 8 eV ε₁ often grazes zero, so the plasmon can be many eV wide, and another zero could have counted. Its energy hasn't been tested against measurement."], "structure": {"cell": {"a": 2.828, "c": 8.002}, "sites": [["Nb", "2g", 0, 0, 0.2411], ["Ir", "1c", 0.5, 0.5, 0], ["Pd", "1d", 0.5, 0.5, 0.5]], "relaxed_in": "r²SCAN", "starting_structure": "a calculated one from the Alexandria database"}, "values": {"unscreened_plasma_energy_of_free_electrons_eV": 6.5, "least_unscreened_plasma_energy_over_polarisations_eV": 5.44, "polarisation_of_plasmon_and_onset": "across c", "lowest_plasmon_eV": 12.7, "interband_onset_eV": null, "reflectance_percent": {"450 nm": 57, "550 nm": 60, "633 nm": 63, "650 nm": 64}, "permittivity_at_633_nm": {"ε1": -5.9, "ε2": 30}, "interband_ε2": {"0.5 eV": 28, "0.75 eV": 30, "1 eV": 30, "1.25 eV": 42, "1.5 eV": 38, "2 eV": 28, "3 eV": 21, "5 eV": 14}, "plasmonic_quality_−ε1/ε2_at_633_nm": 0.2, "colour_CIELAB": {"L*": 82, "a*": 1, "b*": 3, "C*": 3}, "sunlight_absorbed_by_an_opaque_piece_percent": 36, "daylight_through_a_10_nm_film_percent": 16, "width_of_hyperbolic_range_eV": 0.0, "absorption_of_a_small_sphere_in_water_um2_per_um3": {"400 to 700 nm": 11, "700 to 1350 nm": 3.6}, "mean_interband_ε2_from_800_to_2500_nm": 34}, "ground_state": {"method": "r²SCAN", "program": "dft", "energy_above_hull_meV_per_atom": 38, "magnetic_order": "none"}, "notes_on_the_results": {"notes": ["The free electrons' plasma energy is 6.50 eV (7.0 across c and 5.4 along c). The plasmon is given for light polarised across c, where the crystal conducts best. That polarisation's ε₁ first rises through zero at 1.15 eV, but with an ε₂ of 41 that is too damped to count as a plasmon. The lowest zero that is sharp, or has little loss, is the plasmon at 12.70 eV.", "Up to 8 eV, the mean ε₂ of the transitions between bands has a local peak of 43 at 1.3 eV. For light polarised across c, the ε₂ of the transitions between bands is already over 1 at 0.3 eV, the lowest energy that is looked at, so no onset is given. A clear window, in which it stays under 1 just above the plasmon, is looked for only where the plasmon lies under 5 eV.", "At 633 nm, depending on the polarisation, it reflects 65% across c and 60% along c, a contrast of 5 points.", "The absorption of a small sphere of it in water has no strong, clear peak between 0.5 and 5 eV, but rises to 36 μm² per μm³ by 5 eV. The sphere's plasmon needs ε₁ near −3.5 and a small ε₂.", "From 2.68 eV to 4.77 eV, ε₁ is negative for one polarisation and positive for another, and that is the widest of several such stretches. But to count as hyperbolic it has to be larger in size than ε₂ in both, and no such range is 0.05 eV wide. Within that stretch it comes nearest at 4.12 eV, where ε is −6.0 + 15i across c and 3.6 + 15i along c."]}, "run_times": {"this_property": ["r²SCAN single point with independent-particle optics (4 atoms, 968 k-points, 484-point k-mesh for the optics, 72 bands, k·p interpolation between the k-points): 34 s on 4 vCPUs (AMD EPYC)."]}}